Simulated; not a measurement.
{"material": "CoAl(110) on B-ended AlB₂(0001) (aluminium diboride structure)", "family": "metal films on borides", "design": {"metal": "CoAl(110)", "substrate": "AlB2(0001):B"}, "interface": "CoAl(110) on B-ended AlB₂(0001) (aluminium diboride structure)", "metal_structure": "caesium chloride", "model": "A clean film on a clean face, at 0 K. It is strained to a common cell with at least six of its atoms to a layer, and never to a smaller one or a multiple of that, even where the two lattices match, so it usually meets the face at many different sites. The work of adhesion is the work to part them, or twice the metal's surface energy if that is less. The contact angle follows from it by the Young–Dupré equation.", "method": "r²SCAN+rVV10 with PAW at 450 eV, in the DFT code. The learned potential PET-MAD searched for the face's reconstruction and the film's placing, and DFT relaxed the lowest that it found, with the ceramic's lower half held and the film's outer layers rigid. There is no dipole correction. Each material's crystal and surface energy, and an insulator's band edges, were calculated once beforehand, and aren't among this design's timed runs.", "check_against_measurements": {"summary": "The work of adhesion was compared with published wetting, mostly read at second hand (Samsonov 1973, Passerone 2006 and 2007, and others). Nearly all is of liquid drops, whose works were divided by 0.78, the median ratio of the liquids' measured tensions to the calculated surface energies. On 18 pairs, changes were 1.21 J/m² off, against 1.36 for predicting none. All 18 were calculated to wet fully, though 13 were measured at over 90°, perhaps on oxidised faces. Each value is then twice the metal's surface energy, whatever the substrate. With one disputed pair, Cu on TiB₂, the method is no better than predicting no change. The height is unchecked. Those pairs are all on TiB₂, ZrB₂ and HfB₂, so the other borides are unchecked, as are films of Sb, Bi and compounds.", "properties": {"work of adhesion": {"bar": "missed, with an error in a change of 1.21 J/m² where at most 0.45 was allowed, and 55% of signs right where 80% were needed", "least_change_taken_as_resolved": "1.3 J/m²"}}}, "warnings": ["This face's ending names its highest atoms, or an ionic crystal's highest cation, which needn't make up its whole outer plane.", "The film is perfectly ordered, and none of its elements is let gather at a face. Its contact angle is only formal."], "work_of_adhesion_J_per_m2": 3.6, "work_to_part_J_per_m2": 3.6, "work_to_part_before_sides_relax_J_per_m2": 4.26, "work_to_part_by_PET_MAD_J_per_m2": 3.09, "given_back_as_sides_relax_J_per_m2": {"film": 0.42, "ceramic": 0.23}, "contact_angle_degrees": 70, "metal_surface_energy_J_per_m2": 2.67, "ceramic_surface_energy_mean_of_both_faces_J_per_m2": 1.58, "first_layer_above_highest_ceramic_atom_angstrom": 1.83, "first_layer_to_nearest_ceramic_atom": {"Al–B": {"least_angstrom": 2.16, "mean_angstrom": 2.22, "film_atoms": 8, "film_atoms_near_the_least": 8, "near_means_within_angstrom": 0.35}, "Al–Al": {"least_angstrom": 3.52, "mean_angstrom": 3.66, "film_atoms": 8, "film_atoms_near_the_least": 8, "near_means_within_angstrom": 0.35}, "Co–B": {"least_angstrom": 2.01, "mean_angstrom": 2.12, "film_atoms": 8, "film_atoms_near_the_least": 8, "near_means_within_angstrom": 0.35}, "Co–Al": {"least_angstrom": 3.04, "mean_angstrom": 3.57, "film_atoms": 8, "film_atoms_near_the_least": 1, "near_means_within_angstrom": 0.35}}, "in_the_top_angstrom_of_a_cell_of_the_bare_face": "2 B", "area_angstrom2": 85.4, "film_principal_strains": [0.0067, -0.056], "angle_as_laid_between_film_shortest_in_plane_bond_and_face_shortest_repeat_degrees": 7.6, "k_mesh": [3, 3, 1], "crystals": ["AlB₂ is indexed in P6/mmm, with a = 2.994 Å, c = 3.259 Å, as DFT relaxed it. It started from the Materials Project's entry mp-944, which PET-MAD relaxed first.", "CoAl is indexed in Pm-3m, with a = 2.818 Å, as DFT relaxed it. It started from the Materials Project's entry mp-284, which PET-MAD relaxed first."], "structure_relaxed_by_PET_MAD": {"cell_angstrom": [[5.987, 5.185, 0.0], [-7.484, 7.777, 0.0], [0.0, 0.0, 27.189]], "elements": ["B", "B", "B", "B", "B", "B", "B", "B", "B", "B", "B", "B", "B", "B", "B", "B", "B", "B", "B", "B", "B", "B", "Al", "Al", "Al", "Al", "Al", "Al", "Al", "Al", "Al", "Al", "Al", "B", "B", "B", "B", "B", "B", "B", "B", "B", "B", "B", "B", "B", "B", "B", "B", "B", "B", "B", "B", "B", "B", "Al", "Al", "Al", "Al", "Al", "Al", "Al", "Al", "Al", "Al", "Al", "B", "B", "B", "B", "B", "B", "B", "B", "B", "B", "B", "B", "B", "B", "B", "B", "B", "B", "B", "B", "B", "B", "Al", "Al", "Al", "Al", "Al", "Al", "Al", "Al", "Al", "Al", "Al", "Al", "Al", "Al", "Al", "Al", "Al", "Al", "Al", "Co", "Co", "Co", "Co", "Co", "Co", "Co", "Co", "Al", "Al", "Al", "Al", "Al", "Al", "Al", "Al", "Co", "Co", "Co", "Co", "Co", "Co", "Co", "Co", "Al", "Al", "Al", "Al", "Al", "Al", "Al", "Al", "Co", "Co", "Co", "Co", "Co", "Co", "Co", "Co", "Al", "Al", "Al", "Al", "Al", "Al", "Al", "Al", "Co", "Co", "Co", "Co", "Co", "Co", "Co", "Co"], "positions_angstrom": [[-3.016, 6.862, 13.743], [-1.487, 9.486, 13.478], [-1.455, 4.294, 13.628], [-0.043, 6.904, 13.667], [1.516, 9.479, 13.579], [-0.022, 1.677, 13.796], [1.512, 4.322, 13.707], [2.965, 6.904, 13.794], [-6.0, 6.921, 13.76], [-4.537, 9.5, 13.896], [4.516, 4.364, 13.693], [-4.519, 5.98, 13.692], [-2.951, 8.62, 13.895], [-2.969, 3.438, 13.793], [-1.518, 6.02, 13.709], [0.018, 8.667, 13.795], [4.466, 6.048, 13.583], [0.037, 3.439, 13.667], [1.45, 6.049, 13.628], [-1.486, 11.202, 13.761], [-6.001, 8.637, 13.479], [3.012, 3.482, 13.741], [-4.472, 7.778, 12.22], [-3.017, 10.352, 12.22], [-2.981, 5.171, 12.173], [-1.523, 7.753, 12.176], [0.004, 10.373, 12.162], [-1.498, 2.577, 12.181], [-0.002, 5.178, 12.114], [1.496, 7.772, 12.18], [-7.493, 7.758, 12.163], [1.521, 2.601, 12.175], [2.975, 5.18, 12.175], [-2.979, 6.909, 10.543], [-1.493, 9.503, 10.514], [-1.492, 4.313, 10.508], [0.008, 6.915, 10.512], [1.503, 9.506, 10.515], [0.004, 1.718, 10.507], [1.494, 4.316, 10.5], [2.997, 6.907, 10.54], [-5.98, 6.906, 10.517], [-4.487, 9.5, 10.538], [4.487, 4.307, 10.532], [-4.477, 6.051, 10.53], [-2.988, 8.636, 10.536], [-2.988, 3.452, 10.539], [-1.484, 6.043, 10.501], [0.006, 8.641, 10.506], [4.494, 6.038, 10.517], [0.002, 3.444, 10.51], [1.501, 6.046, 10.507], [-1.495, 11.229, 10.516], [-5.982, 8.632, 10.514], [2.989, 3.45, 10.541], [-4.49, 7.777, 8.888], [-2.994, 10.37, 8.888], [-2.994, 5.185, 8.888], [-1.497, 7.777, 8.888], [0.0, 10.37, 8.888], [-1.497, 2.592, 8.888], [0.0, 5.185, 8.888], [1.497, 7.777, 8.888], [0.0, 0.0, 8.888], [1.497, 2.592, 8.888], [2.994, 5.185, 8.888], [-2.992, 6.913, 7.261], [-1.495, 9.506, 7.261], [-1.495, 4.321, 7.261], [0.002, 6.913, 7.261], [1.499, 9.506, 7.261], [0.002, 1.728, 7.261], [1.499, 4.321, 7.261], [2.995, 6.913, 7.261], [-5.985, 6.913, 7.261], [-4.488, 9.506, 7.261], [4.492, 4.321, 7.261], [-4.488, 6.05, 7.26], [-2.992, 8.642, 7.26], [-2.992, 3.457, 7.26], [-1.495, 6.05, 7.26], [0.002, 8.642, 7.26], [4.492, 6.05, 7.26], [0.002, 3.457, 7.26], [1.499, 6.05, 7.26], [-1.495, 11.234, 7.26], [-5.985, 8.642, 7.26], [2.996, 3.457, 7.26], [-4.48, 7.772, 5.5], [-2.983, 10.364, 5.5], [-2.983, 5.18, 5.5], [-1.487, 7.772, 5.5], [0.01, 10.364, 5.5], [-1.487, 2.587, 5.5], [0.01, 5.18, 5.5], [1.507, 7.772, 5.5], [-7.474, 7.772, 5.5], [1.507, 2.587, 5.5], [3.004, 5.18, 5.5], [-0.165, 13.9, 15.639], [2.835, 16.5, 15.714], [-2.086, 15.877, 15.732], [0.954, 18.473, 15.676], [-3.948, 17.791, 15.675], [-0.91, 20.389, 15.733], [-5.83, 19.763, 15.715], [-2.83, 22.363, 15.638], [0.451, 16.21, 15.582], [-2.605, 13.619, 15.574], [-1.494, 18.133, 15.07], [-4.49, 15.54, 15.739], [-3.442, 20.053, 15.586], [-6.376, 17.462, 15.573], [-5.238, 22.022, 15.793], [-8.233, 19.43, 15.713], [1.298, 15.234, 17.709], [-1.683, 12.63, 17.682], [-0.573, 17.18, 17.617], [-3.538, 14.563, 17.69], [-2.422, 19.083, 17.619], [-5.446, 16.516, 17.69], [-4.294, 21.03, 17.709], [-7.3, 18.449, 17.682], [-1.11, 14.905, 17.665], [1.874, 17.497, 17.685], [-3.011, 16.835, 17.708], [0.02, 19.43, 17.709], [-4.866, 18.766, 17.684], [-1.884, 21.359, 17.666], [-6.74, 20.73, 17.702], [-3.736, 23.311, 17.702], [-0.187, 13.919, 19.696], [2.806, 16.511, 19.696], [-2.058, 15.863, 19.696], [0.936, 18.456, 19.696], [-3.929, 17.807, 19.696], [-0.935, 20.4, 19.696], [-5.8, 19.752, 19.696], [-2.806, 22.344, 19.696], [0.374, 16.187, 19.696], [-2.619, 13.595, 19.696], [-1.497, 18.132, 19.696], [-4.49, 15.539, 19.696], [-3.368, 20.076, 19.696], [-6.361, 17.483, 19.696], [-5.239, 22.02, 19.696], [-8.232, 19.428, 19.696], [1.31, 15.215, 21.689], [-1.684, 12.622, 21.689], [-0.561, 17.159, 21.689], [-3.555, 14.567, 21.689], [-2.432, 19.104, 21.689], [-5.426, 16.511, 21.689], [-4.303, 21.048, 21.689], [-7.297, 18.456, 21.689], [-1.122, 14.891, 21.689], [1.871, 17.483, 21.689], [-2.994, 16.835, 21.689], [0.0, 19.428, 21.689], [-4.864, 18.78, 21.689], [-1.871, 21.372, 21.689], [-6.735, 20.724, 21.689], [-3.742, 23.316, 21.689]]}, "structure_relaxed_by_DFT": {"cell_angstrom": [[5.987, 5.185, 0.0], [-7.484, 7.777, 0.0], [0.0, 0.0, 27.189]], "elements": ["B", "B", "B", "B", "B", "B", "B", "B", "B", "B", "B", "B", "B", "B", "B", "B", "B", "B", "B", "B", "B", "B", "Al", "Al", "Al", "Al", "Al", "Al", "Al", "Al", "Al", "Al", "Al", "B", "B", "B", "B", "B", "B", "B", "B", "B", "B", "B", "B", "B", "B", "B", "B", "B", "B", "B", "B", "B", "B", "Al", "Al", "Al", "Al", "Al", "Al", "Al", "Al", "Al", "Al", "Al", "B", "B", "B", "B", "B", "B", "B", "B", "B", "B", "B", "B", "B", "B", "B", "B", "B", "B", "B", "B", "B", "B", "Al", "Al", "Al", "Al", "Al", "Al", "Al", "Al", "Al", "Al", "Al", "Al", "Al", "Al", "Al", "Al", "Al", "Al", "Al", "Co", "Co", "Co", "Co", "Co", "Co", "Co", "Co", "Al", "Al", "Al", "Al", "Al", "Al", "Al", "Al", "Co", "Co", "Co", "Co", "Co", "Co", "Co", "Co", "Al", "Al", "Al", "Al", "Al", "Al", "Al", "Al", "Co", "Co", "Co", "Co", "Co", "Co", "Co", "Co", "Al", "Al", "Al", "Al", "Al", "Al", "Al", "Al", "Co", "Co", "Co", "Co", "Co", "Co", "Co", "Co"], "positions_angstrom": [[-3.008, 6.878, 13.742], [-1.486, 9.494, 13.506], [-1.435, 4.303, 13.647], [-0.056, 6.902, 13.693], [1.522, 9.479, 13.6], [-0.014, 1.689, 13.777], [1.517, 4.336, 13.715], [2.964, 6.912, 13.76], [-5.995, 6.911, 13.718], [-4.509, 9.5, 13.795], [4.52, 4.372, 13.705], [-4.522, 5.982, 13.704], [-2.977, 8.631, 13.794], [-2.966, 3.441, 13.761], [-1.519, 6.017, 13.714], [0.013, 8.664, 13.777], [4.464, 6.06, 13.601], [0.055, 3.452, 13.694], [1.434, 6.051, 13.648], [-1.49, 11.221, 13.718], [-5.999, 8.637, 13.504], [3.007, 3.476, 13.741], [-4.465, 7.785, 12.223], [-3.021, 10.348, 12.224], [-2.973, 5.183, 12.2], [-1.529, 7.749, 12.194], [0.01, 10.382, 12.168], [-1.506, 2.582, 12.198], [-0.001, 5.178, 12.146], [1.504, 7.773, 12.198], [-7.496, 7.751, 12.168], [1.527, 2.606, 12.194], [2.97, 5.173, 12.201], [-2.991, 6.914, 10.53], [-1.496, 9.502, 10.538], [-1.497, 4.317, 10.514], [0.002, 6.913, 10.523], [1.5, 9.506, 10.514], [-0.005, 1.724, 10.507], [1.49, 4.317, 10.513], [2.993, 6.908, 10.528], [-5.986, 6.912, 10.504], [-4.494, 9.504, 10.513], [4.484, 4.312, 10.529], [-4.485, 6.052, 10.53], [-2.991, 8.636, 10.514], [-2.994, 3.456, 10.528], [-1.491, 6.046, 10.513], [0.004, 8.64, 10.506], [4.486, 6.042, 10.515], [-0.003, 3.451, 10.522], [1.496, 6.046, 10.514], [-1.498, 11.229, 10.505], [-5.989, 8.639, 10.538], [2.99, 3.45, 10.53], [-4.49, 7.777, 8.888], [-2.994, 10.37, 8.888], [-2.994, 5.185, 8.888], [-1.497, 7.777, 8.888], [0.0, 10.37, 8.888], [-1.497, 2.592, 8.888], [0.0, 5.185, 8.888], [1.497, 7.777, 8.888], [0.0, 0.0, 8.888], [1.497, 2.592, 8.888], [2.994, 5.185, 8.888], [-2.992, 6.913, 7.261], [-1.495, 9.506, 7.261], [-1.495, 4.321, 7.261], [0.002, 6.913, 7.261], [1.499, 9.506, 7.261], [0.002, 1.728, 7.261], [1.499, 4.321, 7.261], [2.995, 6.913, 7.261], [-5.985, 6.913, 7.261], [-4.488, 9.506, 7.261], [4.492, 4.321, 7.261], [-4.488, 6.05, 7.26], [-2.992, 8.642, 7.26], [-2.992, 3.457, 7.26], [-1.495, 6.05, 7.26], [0.002, 8.642, 7.26], [4.492, 6.05, 7.26], [0.002, 3.457, 7.26], [1.499, 6.05, 7.26], [-1.495, 11.234, 7.26], [-5.985, 8.642, 7.26], [2.996, 3.457, 7.26], [-4.48, 7.772, 5.5], [-2.983, 10.364, 5.5], [-2.983, 5.18, 5.5], [-1.487, 7.772, 5.5], [0.01, 10.364, 5.5], [-1.487, 2.587, 5.5], [0.01, 5.18, 5.5], [1.507, 7.772, 5.5], [-7.474, 7.772, 5.5], [1.507, 2.587, 5.5], [3.004, 5.18, 5.5], [-0.166, 13.904, 15.654], [2.815, 16.497, 15.714], [-2.092, 15.871, 15.731], [0.952, 18.475, 15.666], [-3.943, 17.795, 15.667], [-0.899, 20.4, 15.73], [-5.805, 19.773, 15.715], [-2.824, 22.365, 15.655], [0.396, 16.211, 15.549], [-2.608, 13.606, 15.556], [-1.496, 18.135, 15.186], [-4.489, 15.542, 15.69], [-3.386, 20.058, 15.549], [-6.37, 17.48, 15.557], [-5.237, 22.024, 15.727], [-8.231, 19.432, 15.659], [1.303, 15.232, 17.677], [-1.68, 12.629, 17.661], [-0.568, 17.178, 17.607], [-3.543, 14.568, 17.673], [-2.424, 19.09, 17.607], [-5.436, 16.515, 17.674], [-4.295, 21.036, 17.677], [-7.299, 18.455, 17.661], [-1.112, 14.902, 17.656], [1.874, 17.5, 17.669], [-3.005, 16.84, 17.69], [0.013, 19.428, 17.689], [-4.866, 18.768, 17.67], [-1.88, 21.366, 17.656], [-6.738, 20.73, 17.687], [-3.737, 23.315, 17.687], [-0.187, 13.921, 19.69], [2.807, 16.513, 19.69], [-2.058, 15.865, 19.69], [0.936, 18.457, 19.69], [-3.929, 17.809, 19.69], [-0.935, 20.402, 19.69], [-5.8, 19.754, 19.69], [-2.806, 22.346, 19.69], [0.375, 16.189, 19.69], [-2.619, 13.597, 19.69], [-1.496, 18.133, 19.69], [-4.49, 15.541, 19.69], [-3.367, 20.078, 19.69], [-6.361, 17.485, 19.69], [-5.238, 22.022, 19.69], [-8.232, 19.43, 19.69], [1.31, 15.217, 21.682], [-1.684, 12.624, 21.682], [-0.561, 17.161, 21.682], [-3.554, 14.569, 21.682], [-2.432, 19.106, 21.682], [-5.425, 16.513, 21.682], [-4.303, 21.05, 21.682], [-7.296, 18.458, 21.682], [-1.122, 14.893, 21.682], [1.871, 17.485, 21.682], [-2.993, 16.837, 21.682], [0.0, 19.43, 21.682], [-4.864, 18.782, 21.682], [-1.871, 21.374, 21.682], [-6.735, 20.726, 21.682], [-3.742, 23.318, 21.682]]}, "notes_on_the_results": {"warnings": ["The ceramic itself would cleave for less than the work of adhesion, at 3.16 J/m²."]}, "run_times": ["search of a film's placings with PET-MAD (163 atoms): 127 s on 16 vCPUs (AMD EPYC).", "r²SCAN+rVV10 relaxation of a slab, 5 runs (64 to 163 atoms): 87 to 372 s each on 16 vCPUs (AMD EPYC)."]}